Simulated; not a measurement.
{"formula": "PdCu2Al3", "space_group": "P4/mmm", "property": "relaxed structure and formation energy", "method": {"name": "r²SCAN", "program": "dft", "known_error": "On alloys and other crystals with few anions or none in our tests, it missed measured formation enthalpies by 0.05 eV per atom and volumes by 1.5% on average. Its competing phases and elements may have used any of our builds. Put on one zero, their energies agreed within 0.13 meV per atom in nine of ten, but about one magnetic run in fifty ended in another state."}, "notes": ["A learned potential took the relaxation's first steps, and DFT finished it. No distortion of lower symmetry was looked for, except any that an order of spins or orbitals brings, so the crystal may be unstable against one.", "The hull is built from a list of measured and predicted phases of these elements, in the same method. Most of those were relaxed by a learned potential and then loosely by DFT, which in a few left the potential's cell as it was.", "In our tests the cohesive energies of 22 transition metals missed by 0.4 eV per atom on average, and a compound carries its elements' errors in proportion.", "The states at the Fermi level are averaged over about 0.1 eV.", "A label such as Al1 counts that element's sites, in the structure's order.", "The formation energy is relative to fcc Pd (ferromagnetic in r²SCAN, unlike the real metal; the moments lower that metal by about 10 meV per Pd atom), fcc Cu and fcc Al.", "Our list of phases has no other structure of this formula, so none was compared."], "values": {"formation_energy_eV_per_atom": -0.443, "energy_above_hull_meV_per_atom": 28, "cohesive_energy_eV_per_atom": 4.22, "band_gap_eV": 0.0, "states_at_fermi_level_per_eV_per_atom": 0.22, "unenhanced_sommerfeld_coefficient_mJ_per_K2_per_mol_of_atoms": 0.53, "density_g_per_cm3": 6.52, "volume_Å3_per_atom": 13.36, "magnetic_order": "none", "dimensions_of_bonding": 3, "is_polar": false, "nearest_neighbours_Å": {"Cu–Al": 2.56, "Pd–Al": 2.62}, "neighbours": {"Pd": "8 Al at 2.62 Å, 2 Cu at 2.98 Å and 4 Pd at 3.02 Å", "Cu": "8 Al (4 at 2.56 and 4 at 2.59 Å), 5 Cu (1 at 2.81 and 4 at 3.02 Å) and 1 Pd at 2.98 Å", "Al1": "8 Cu at 2.56 Å and 2 Al at 2.87 Å", "Al2": "4 Cu at 2.59 Å, 4 Pd at 2.62 Å and 6 Al (1 at 2.87, 4 at 3.02 and 1 at 3.04 Å)"}, "lowest_mixture_of_other_formulas": [{"formula": "Pd2Al3", "space_group": "P-3m1", "share_of_atoms": 0.417, "formation_energy_eV_per_atom": -0.804, "structure_is_from": "the Materials Project"}, {"formula": "CuAl", "space_group": "C2/m", "share_of_atoms": 0.367, "formation_energy_eV_per_atom": -0.238, "structure_is_from": "the Materials Project"}, {"formula": "Cu9Al4", "space_group": "P-43m", "share_of_atoms": 0.217, "formation_energy_eV_per_atom": -0.23, "structure_is_from": "the Materials Project"}], "energy_above_that_mixture_meV_per_atom": 28}, "structure": {"cell": {"a": 3.022, "c": 8.776}, "sites": [["Pd", "1a", 0, 0, 0], ["Cu", "2g", 0, 0, 0.34], ["Al", "1d", 0.5, 0.5, 0.5], ["Al", "2h", 0.5, 0.5, 0.1732]], "relaxed_in": "r²SCAN", "before_relaxation": {"source": "a calculated one from the Alexandria database", "space_group": "P4/mmm", "cell": {"a": 3.087, "c": 8.686}, "sites": [["Pd", "1a", 0, 0, 0], ["Cu", "2g", 0, 0, 0.341], ["Al", "1d", 0.5, 0.5, 0.5], ["Al", "2h", 0.5, 0.5, 0.1733]]}}, "notes_on_the_results": {"notes": ["The relaxed crystal is itself among the listed phases, one from Alexandria.", "No lower state came from starting with parallel spins."]}, "run_times": {"relaxation_and_ground_state": ["The learned potential PET-MAD, first guess at the structure, which DFT may not use (6 atoms): 10 s on 4 vCPUs (Intel Xeon).", "r²SCAN single point, 5 runs (6 atoms): from 4 s (1,024 k-points) to 6 s (392 k-points, spin-polarised, light settings) on 4 vCPUs, summing to 26 s.", "r²SCAN relaxation (6 atoms, 432 k-points, 7 steps): 7 s on 4 vCPUs (AMD EPYC 9R45).", "r²SCAN relaxation (6 atoms, 1,024 k-points, 7 steps): 9 s on 16 vCPUs (Intel Xeon).", "r²SCAN single point with band energies (6 atoms, 588 k-points, bands at 247 k-points): 9 s on 4 vCPUs (Intel Xeon 6975P-C).", "Together these used 5.9 vCPU-minutes."]}}